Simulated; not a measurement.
{"formula": "La2IrSn3", "space_group": "Cm", "property": "relaxed structure and formation energy", "method": {"name": "r²SCAN", "program": "dft", "known_error": "On alloys and other crystals with few anions or none in our tests, it missed measured formation enthalpies by 0.05 eV per atom and volumes by 1.5% on average. Its competing phases and elements may have used any of our builds. Put on one zero, their energies agreed within 0.13 meV per atom in nine of ten, but about one magnetic run in fifty ended in another state."}, "notes": ["A learned potential took the relaxation's first steps, and DFT finished it. No distortion of lower symmetry was looked for, except any that an order of spins or orbitals brings, so the crystal may be unstable against one.", "The values with spin–orbit coupling rest on a further run, with no atom moved. All the others leave it out.", "The hull is built from a list of measured and predicted phases of these elements, in the same method. Most of those were relaxed by a learned potential and then loosely by DFT, which in a few left the potential's cell as it was.", "In our tests the cohesive energies of 22 transition metals missed by 0.4 eV per atom on average, and a compound carries its elements' errors in proportion.", "The states at the Fermi level are averaged over about 0.1 eV.", "A label such as La1 counts that element's sites, in the structure's order.", "The formation energy is relative to double hcp La, fcc Ir and grey Sn.", "Our list of phases has no other structure of this formula, so none was compared.", "r²SCAN puts grey tin, the reference for Sn, about 0.1 eV per atom too far below white tin, the metal (against the real difference in Mehl et al., arXiv:2010.07168). So a metal's formation energy can be about 0.1 eV too high for each Sn atom, as our fit to measured intermetallics also finds, with a wide scatter. That changes its energy above the hull only where elemental Sn is a competing phase."], "values": {"formation_energy_eV_per_atom": -0.751, "energy_above_hull_meV_per_atom": 80, "cohesive_energy_eV_per_atom": 4.88, "band_gap_eV": 0.0, "states_at_fermi_level_per_eV_per_atom": 0.71, "unenhanced_sommerfeld_coefficient_mJ_per_K2_per_mol_of_atoms": 1.68, "density_g_per_cm3": 8.62, "volume_Å3_per_atom": 26.53, "magnetic_order": "none", "formation_energy_with_spin_orbit_eV_per_atom": -0.75, "band_gap_with_spin_orbit_eV": 0.0, "states_at_fermi_level_with_spin_orbit_per_eV_per_atom": 0.7, "dimensions_of_bonding": 3, "is_polar": true, "nearest_neighbours_Å": {"Ir–Sn": 2.64, "La–Ir": 3.01, "La–Sn": 3.26}, "neighbours": {"La1": "9 Sn at 3.34 to 3.66 Å, 3 Ir (2 at 3.47 and 1 at 3.67 Å) and 4 La (1 at 3.84, 2 at 4.05 and 1 at 4.10 Å)", "La2": "3 Ir (1 at 3.01 and 2 at 3.64 Å), 8 Sn at 3.26 to 3.57 Å and 4 La (1 at 3.84, 2 at 4.05 and 1 at 4.10 Å)", "Ir": "4 Sn (2 at 2.64, 1 at 2.66 and 1 at 2.76 Å) and 6 La (1 at 3.01 and 5 at 3.47 to 3.67 Å)", "Sn1": "1 Ir at 2.76 Å, 5 Sn (2 at 3.05, 1 at 3.49 and 2 at 3.61 Å) and 6 La at 3.39 to 3.66 Å", "Sn2": "1 Ir at 2.66 Å, 3 Sn (2 at 3.05 and 1 at 3.15 Å) and 5 La (2 at 3.26, 2 at 3.34 and 1 at 3.47 Å)", "Sn3": "2 Ir at 2.64 Å (129° apart), 2 Sn at 3.15 and 3.49 Å and 6 La at 3.37 to 3.57 Å"}, "lowest_mixture_of_other_formulas": [{"formula": "La2IrSn4", "space_group": "Pnma", "share_of_atoms": 0.389, "formation_energy_eV_per_atom": -0.782, "structure_is_by_analogy": true}, {"formula": "LaIrSn", "space_group": "P-62m", "share_of_atoms": 0.333, "formation_energy_eV_per_atom": -0.883, "structure_is_from": "the Materials Project"}, {"formula": "La2Sn3", "space_group": "P-1", "share_of_atoms": 0.278, "formation_energy_eV_per_atom": -0.837, "structure_is_from": "the Materials Project"}], "energy_above_that_mixture_meV_per_atom": 80}, "structure": {"cell": {"a": 11.528, "b": 4.764, "c": 7.621, "beta": 130.49}, "sites": [["La", "2a", 0, 0, 0], ["La", "2a", 0.1273, 0, 0.6071], ["Ir", "2a", 0.3771, 0, 0.5806], ["Sn", "2a", 0.3812, 0, 0.222], ["Sn", "2a", 0.6745, 0, 0.9395], ["Sn", "2a", 0.7512, 0, 0.418]], "relaxed_in": "r²SCAN", "before_relaxation": {"source": "a calculated one from the Alexandria database", "space_group": "Cm", "cell": {"a": 11.425, "b": 4.81, "c": 7.615, "beta": 130.37}, "sites": [["La", "2a", 0, 0, 0], ["La", "2a", 0.1245, 0, 0.6076], ["Ir", "2a", 0.3754, 0, 0.5818], ["Sn", "2a", 0.3852, 0, 0.224], ["Sn", "2a", 0.6769, 0, 0.9425], ["Sn", "2a", 0.7455, 0, 0.4159]]}}, "notes_on_the_results": {"notes": ["No lower state came from starting with parallel or opposed spins. The first, coarse run had moments, which died in the relaxation."]}, "run_times": {"relaxation_and_ground_state": ["The learned potential PET-MAD, first guess at the structure, which DFT may not use (6 atoms): 11 s on 4 vCPUs (AMD EPYC).", "r²SCAN single point, 8 runs (6 atoms): from 14 s (240 k-points, light settings) to 42 s (240 k-points, spin-polarised, light settings) on 4 vCPUs (AMD EPYC), summing to 3.9 min.", "r²SCAN single point, 4 runs (12 atoms, 120 k-points, spin-polarised, light settings): 21 to 24 s each on 16 vCPUs (AMD EPYC), summing to 90 s.", "r²SCAN relaxation, 2 runs (6 atoms, 256 k-points, spin-polarised, 7 steps): 29 to 33 s each on 16 vCPUs (AMD EPYC).", "r²SCAN single point with band energies (6 atoms, 288 k-points, bands at 424 k-points): 20 s on 16 vCPUs (AMD EPYC).", "r²SCAN single point with density of states (6 atoms, 144 k-points, 1,152-point k-mesh for the density of states): 14 s on 16 vCPUs (AMD EPYC).", "r²SCAN+SOC single point with density of states (6 atoms, 144 k-points, 1,152-point k-mesh for the density of states): 37 s on 16 vCPUs (AMD EPYC).", "Together these used 76 vCPU-minutes."]}}